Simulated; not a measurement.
{"material": "amorphous Ti₇₄Hf₁₉Ba₇ oxide", "nominal_atomic_percent": {"Ba": 2.39, "Hf": 6.48, "O": 65.87, "Ti": 25.26}, "how_its_cells_were_made": "The learned potential PET-MAD-S 1.6 cooled 6 melts of about 99 atoms (starting temperature 2900 to 3700 K) at 63 to 81 K/ps, with its pressure corrected to DFT's, to 45% of their starting temperature, and then to 300 K in a few ps. VASP, in r²SCAN+rVV10 without spin, then relaxed each glass's atoms and volume at 0 K. Springs kept the hot anions from pairing. So fast a quench leaves more disorder than a real glass has, and the composition may really crystallise or unmix.", "cells": 6, "density": {"method": "The volume that VASP's r²SCAN+rVV10 gave after the learned potential's quench.", "known_error": "It was 4% from the measured density (root mean square) in 45 oxide glasses and dense films.", "g_per_cm3": 5.23}, "thermal_conductivity": {"method": "Calculated by the harmonic theory of Allen and Feldman, in r²SCAN+rVV10 without spin, by our plane-wave PAW DFT code. That relaxed each cell's atoms again at its volume, to 0.003 eV/Å, and found its force constants by perturbation theory, at 500 eV and Γ. They were interpolated to 4×4×4 wavevectors, with the long-ranged forces of the Born charges. A mode's diffusivity sums its couplings to the others by the heat flux, and we gave that sum's delta function a Gaussian's standard deviation of 1.2 meV, which is four spacings of the lower half of the modes. The modes have Bose–Einstein statistics, and the structure is frozen at every temperature. Anharmonicity, the long free paths of sound waves, any electrons' heat and a film's interfaces are left out.", "known_error": "It usually reads low, and it failed its check on films. For about 55 bulk oxide glasses at room temperature, it gave a median 0.8 of the measured value, and 0.65 to 1.1 for eight in ten. About a quarter of those were measured as diffusivities, which we multiplied by our own heat capacities. For 19 oxide and nitride films the median was 0.8 too, but that range was 0.5 to 1.6, and it predicted the changes between one laboratory's films no better than assuming none. In–Zn and In–Ga–Zn oxides read 0.45 to 0.75, and no oxide of Hf or Zr could be checked. Other temperatures are nearly unchecked, and the cold values can be much lower still, as Si₃N₄'s was at 100 K.", "numerical_tests": "In tests on three to fourteen oxide cells each, other k-points, a higher cutoff or HSE06 moved the value at 300 K by under 2%. Twice the atoms moved Al₂O₃'s by 2%, and SiO₂'s by −1 ± 8%. VASP's force constants, with our own sum, agreed within 3% in two cells.", "at_300_k_w_per_m_k": 0.965, "its_standard_error_over_the_cells": 0.01, "by_cell_at_300_k_w_per_m_k": {"1": 0.956, "2": 0.976, "3": 0.994, "4": 0.97, "5": 0.978, "6": 0.919}, "thermal_diffusivity_at_300_k_mm2_per_s": 0.377, "by_temperature_w_per_m_k": {"100 K": 0.422, "150 K": 0.621, "200 K": 0.773, "250 K": 0.884, "300 K": 0.965, "400 K": 1.07, "500 K": 1.13, "600 K": 1.16}}, "minimum_thermal_conductivity": {"method": "Cahill and Pohl's formula, for comparison, with the speeds of sound from Voigt's averages of VASP's r²SCAN+rVV10 elastic constants. For those a learned potential proposed how the ions follow a strain.", "known_error": "For about 75 oxides and nitrides, the value at 300 K was a median 1.0 times the measured one, and 0.7 to 1.6 for eight in ten. Such cells' Young's moduli average about a fifth under the measured ones, so the speeds are probably a tenth low.", "longitudinal_and_transverse_speeds_km_per_s": [5.57, 2.91], "at_300_k_w_per_m_k": 1.1, "at_high_temperature_w_per_m_k": 1.2}, "thermodynamics": {"method": "Our harmonic sums over the same r²SCAN+rVV10 modes of our DFT code, at constant volume.", "known_error": "They weren't checked against measurements. They leave out anharmonicity, expansion, the glass transition and the configurational entropy.", "heat_capacity_j_per_g_k": {"100 K": 0.186, "150 K": 0.293, "200 K": 0.378, "250 K": 0.442, "300 K": 0.49, "400 K": 0.551, "500 K": 0.586, "600 K": 0.608}, "vibrational_entropy_at_300_k_j_per_k_and_mole_of_atoms": 18.4, "zero_point_energy_mev_per_atom": 72.2}, "vibrations": {"method": "Our sums over the same harmonic r²SCAN+rVV10 modes and Allen–Feldman diffusivities of our DFT code, with the cells pooled. A participation ratio is 1 where all atoms share a mode's energy equally.", "known_error": "They weren't checked against measurements. In four cells of various glasses, VASP's wavenumbers agreed within about 5 cm⁻¹ (root mean square). So small a cell describes the lowest band poorly, and overstates a localised mode's participation ratio.", "columns": ["per cent of the modes", "their mean diffusivity in mm²/s", "per cent of the conductivity at 300 K", "their mean participation ratio at Γ", "per cent of the infrared intensity at Γ, by the Born charges of every cell"], "by_wavenumber_per_cm": {"0 to 50": [1.4, 0.835, 4.3, 0.07, 0.1], "50 to 100": [6.0, 0.493, 10.5, 0.17, 0.9], "100 to 150": [7.6, 0.431, 11.5, 0.31, 1.6], "150 to 200": [8.1, 0.398, 10.9, 0.41, 3.5], "200 to 250": [8.7, 0.383, 10.9, 0.43, 6.3], "250 to 300": [8.4, 0.367, 9.6, 0.44, 8.1], "300 to 350": [7.8, 0.365, 8.4, 0.44, 9.8], "350 to 400": [7.4, 0.352, 7.2, 0.43, 10.8], "400 to 450": [7.3, 0.331, 6.2, 0.4, 10.7], "450 to 500": [7.1, 0.304, 5.1, 0.39, 11.2], "500 to 550": [6.4, 0.293, 4.1, 0.36, 8.4], "550 to 600": [5.7, 0.295, 3.3, 0.34, 9.1], "600 to 650": [4.6, 0.306, 2.5, 0.32, 6.7], "650 to 700": [3.2, 0.293, 1.5, 0.28, 3.8], "700 to 750": [2.5, 0.338, 1.2, 0.31, 3.0], "750 to 800": [3.0, 0.328, 1.3, 0.27, 2.0], "800 to 850": [2.5, 0.297, 0.8, 0.21, 1.9], "850 to 900": [1.6, 0.26, 0.4, 0.13, 1.3], "900 to 950": [0.6, 0.226, 0.1, 0.06, 1.0]}}, "dielectric_response": {"method": "Perturbation theory in r²SCAN+rVV10 by our DFT code, on a shifted 2×2×2 mesh, with the ions' part from the harmonic modes at Γ. One soft mode can dominate that part in a cell, so these are medians over every cell.", "known_error": "These weren't themselves checked against measurements. In 356 oxide cells both constants were a median 2% above those of a method in VASP, whose static constant erred by about 25% against measured oxides. That one was 1.6 to 1.8 times too high for five of nine films with much La or Zr, and only 0.4 to 0.6 of the four highest measured constants, those of Nb₂O₅, SrTa₂O₆, LaLuO₃ and a bismuth borate.", "electronic_dielectric_constant": 5.12, "static_dielectric_constant": 27.6, "mean_born_charges_e": {"Ba": 2.98, "Hf": 5.37, "O": -2.58, "Ti": 5.06}}, "run_times": ["r²SCAN+rVV10 relaxation, perturbation theory with a field and Allen–Feldman sums in our DFT code, 6 runs (97 to 100 atoms): 565 to 703 s each on 16 vCPUs (AMD EPYC)."]}